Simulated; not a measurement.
{"material": "KTaO₃/NaNbO₃ on NaNbO₃(001)", "family": "junctions of perovskite oxides", "design": {"substrate": "NaNbO3", "face": "001", "first": "KTaO3", "second": "NaNbO3"}, "junction": "KTaO₃/NaNbO₃ on NaNbO₃(001)", "structure": "perovskite", "substrate": "NaNbO₃", "face": "(001)", "method": {"program": "dft", "version": "0.2.0 for most permittivities and relaxations of superlattices", "settings": "PAW at 520 eV. Each layer is relaxed in r²SCAN as a strained bulk crystal. Its band edges are those of a dielectric-dependent hybrid, which is PBE0 with its share of exact exchange set once to the inverse of the layer's electronic permittivity in r²SCAN. r²SCAN adds the shifts from a finer k-mesh and from spin–orbit coupling. The potentials at the atoms of an r²SCAN superlattice line up the two layers, whose middles are held while the interfaces relax, and the barriers are the mean of its two interfaces'."}, "check_against_measurements": {"summary": "The barrier for holes was compared with five measured junctions (Schafranek et al., 2011; Treske et al., 2015; Baniecki et al., 2017; Kim et al., 2019; Hoffmann et al., 2026), which are too few for a verdict. Two of the five are photoemission values that their authors think 0.3 and 0.4 eV too small, and two more junctions were left out since laboratories disagree. Its mean error was 0.58 eV in a value, more than the measured values' mean size of 0.34 eV, and 0.43 eV in a change between two junctions, which beats predicting no change (0.73 eV) only through one of the five. Two barriers calculated as 1.1 eV were measured as 0.16 and 0.30 eV, and one calculated as −0.54 eV as 0.15 eV. HSE06, which hadn't been chosen beforehand, did better on the same five, with 0.37 eV in a value and 0.16 eV in a change. The barrier for electrons did worse than predicting no change, with a mean error of 1.2 eV on six junctions, whose values were derived from valence offsets and gaps, or from tunnelling fits that their authors call underestimates (Kim et al., 2017 and 2019; Cho et al., 2021). Alloys and the gaps are unchecked.", "properties": {"barrier for holes": {"bar": "missed, with too few cases, an error in a change of 0.43 eV, against a bar of 0.35 and 0.73 for predicting no change, and an error in a value of 0.58 eV, against a bar of 0.17", "least_change_taken_as_resolved": "0.75 eV"}}, "failed": {"barrier for electrons": "an error in a change of 0.83 eV, against a bar of 0.13 and 0.27 for predicting no change"}}, "warnings": "An alloy is one small ordered cell, the interfaces are undoped, and the atoms don't vibrate. Whether a layer could be grown, or would relax its strain, separate or take another structure, is untested. Each bulk layer keeps a centre of inversion, so a ferroelectric is calculated unpolarised. The superlattice's free planes can polarise. In five junctions with a titanate, barring their moves in the plane changed the r²SCAN line-up by up to 0.05 eV. Relaxed in the DFT code's r²SCAN, eleven alloys' lattice constants lay from 0.1% below to 0.8% above the interpolated ones, so an alloy's strains can be out by that much. Two B cations in equal amounts are in rock-salt order, whose gap may be far from a random alloy's. The layers share an AO plane at one interface and a BO₂ plane at the other, and the barriers are the mean of the two. Those planes leave no charge even where the cations' valences differ, so any electron gas is left out.", "definitions": "The barrier for electrons is the second layer's conduction edge less the first's, and that for holes is the first's valence edge less the second's. Of the four methods, the last is the result, and the only one that the check against measurements speaks of. The substrate only sets the lattice in the plane. Strain is positive under tension, against a lattice that in an alloy is interpolated linearly between calculated ones.", "barriers_from_the_first_layer_into_the_second_eV": {"r²SCAN": {"electrons": -0.299, "holes": 0.098}, "HSE06": {"electrons": -0.346, "holes": 0.092}, "dielectric-dependent hybrid": {"electrons": -0.404, "holes": -0.058}, "that hybrid with spin–orbit coupling": {"electrons": -0.28, "holes": -0.057}}, "calculated_alignment": "between straddling and staggered, as one barrier is under 0.1 eV", "layers": [{"material": "KTaO₃", "is_an_ordered_model_of_an_alloy": false, "strains_along_the_cell_vectors_in_the_plane_percent": [-2.68, -2.68], "principal_strains_in_the_plane_percent": [-2.68, -2.68], "strain_along_the_growth_percent": 1.03, "mean_bonds_A": {"Ta–O": 1.966}, "mean_B_O_B_angles_degrees": {"in the plane": 180.0, "across the plane": 180.0}, "electronic_permittivity_r2scan": 4.85, "share_of_exact_exchange": 0.206, "orbitals_of_the_edges_r2scan": {"valence": {"O 2p": 0.999}, "conduction": {"Ta 5d": 1.0}}, "gap_eV": {"r²SCAN": 2.692, "HSE06": 3.655, "dielectric-dependent hybrid": 4.013, "that hybrid with spin–orbit coupling": 3.868}, "structure_before_relaxing_A": {"symbols": ["O", "O", "O", "O", "O", "O", "O", "O", "O", "O", "O", "O", "Ta", "Ta", "Ta", "Ta", "K", "K", "K", "K"], "cell": [[5.492, 0.0, 0.0], [0.0, 5.492, 0.0], [0.0, 0.0, 8.110929]], "positions": [[1.2357, 1.5103, -0.202784], [3.9817, 1.2357, 0.202784], [1.5103, 4.2563, -0.202784], [4.2563, 3.9817, 0.202784], [0.274586, 0.0, 2.027732], [2.471414, 2.746, 2.027732], [1.2357, 1.5103, 4.258248], [3.9817, 1.2357, 3.852681], [1.5103, 4.2563, 4.258248], [4.2563, 3.9817, 3.852681], [-0.274586, 0.0, 6.083197], [3.020586, 2.746, 6.083197], [0.0, 0.0, 0.0], [2.746, 2.746, 0.0], [0.0, 0.0, 4.055465], [2.746, 2.746, 4.055465], [2.746, 0.0, 2.027732], [0.0, 2.746, 2.027732], [2.746, 0.0, 6.083197], [0.0, 2.746, 6.083197]]}, "structure_after_relaxing_A": {"symbols": ["O", "O", "O", "O", "O", "O", "O", "O", "O", "O", "O", "O", "Ta", "Ta", "Ta", "Ta", "K", "K", "K", "K"], "cell": [[5.492, 0.0, 0.0], [0.0, 5.492, 0.0], [0.0, 0.0, 8.061995]], "positions": [[1.372718, 1.373282, 8.062051], [4.118718, 1.372718, -5.6e-05], [1.373282, 4.119282, 8.062051], [4.119282, 4.118718, -5.6e-05], [-6.4e-05, 8e-06, 2.015499], [2.746064, 2.746008, 2.015499], [1.372718, 1.373282, 4.030942], [4.118718, 1.372718, 4.031053], [1.373282, 4.119282, 4.030942], [4.119282, 4.118718, 4.031053], [5.492064, -8e-06, 6.046496], [2.745936, 2.745992, 6.046496], [0.0, -0.0, 0.0], [2.746, 2.746, 0.0], [0.0, -0.0, 4.030998], [2.746, 2.746, 4.030998], [2.746003, -1e-06, 2.015499], [-3e-06, 2.745999, 2.015499], [2.745997, 1e-06, 6.046496], [3e-06, 2.746001, 6.046496]]}}, {"material": "NaNbO₃", "is_an_ordered_model_of_an_alloy": false, "strains_along_the_cell_vectors_in_the_plane_percent": [0.0, 0.0], "principal_strains_in_the_plane_percent": [0.0, 0.0], "strain_along_the_growth_percent": 0.15, "mean_bonds_A": {"Nb–O": 1.984}, "mean_B_O_B_angles_degrees": {"in the plane": 156.2, "across the plane": 157.5}, "electronic_permittivity_r2scan": 5.57, "share_of_exact_exchange": 0.18, "orbitals_of_the_edges_r2scan": {"valence": {"O 2p": 0.995}, "conduction": {"O 2p": 0.02, "Nb 4d": 0.98}}, "gap_eV": {"r²SCAN": 2.491, "HSE06": 3.401, "dielectric-dependent hybrid": 3.551, "that hybrid with spin–orbit coupling": 3.531}, "structure_before_relaxing_A": {"symbols": ["O", "O", "O", "O", "O", "O", "O", "O", "O", "O", "O", "O", "Nb", "Nb", "Nb", "Nb", "Na", "Na", "Na", "Na"], "cell": [[5.492, 0.0, 0.0], [0.0, 5.492, 0.0], [0.0, 0.0, 7.767]], "positions": [[1.2357, 1.5103, -0.194172], [3.9817, 1.2357, 0.194172], [1.5103, 4.2563, -0.194172], [4.2563, 3.9817, 0.194172], [0.274605, 0.0, 1.94175], [2.471395, 2.746, 1.94175], [1.2357, 1.5103, 4.077672], [3.9817, 1.2357, 3.689328], [1.5103, 4.2563, 4.077672], [4.2563, 3.9817, 3.689328], [-0.274605, 0.0, 5.82525], [3.020605, 2.746, 5.82525], [0.0, 0.0, 0.0], [2.746, 2.746, 0.0], [0.0, 0.0, 3.8835], [2.746, 2.746, 3.8835], [2.746, 0.0, 1.94175], [0.0, 2.746, 1.94175], [2.746, 0.0, 5.82525], [0.0, 2.746, 5.82525]]}, "structure_after_relaxing_A": {"symbols": ["O", "O", "O", "O", "O", "O", "O", "O", "O", "O", "O", "O", "Nb", "Nb", "Nb", "Nb", "Na", "Na", "Na", "Na"], "cell": [[5.492, 0.0, 0.0], [0.0, 5.492, 0.0], [0.0, 0.0, 7.778423]], "positions": [[1.157296, 1.586219, 7.504039], [3.903296, 1.159781, 0.274384], [1.588704, 4.332219, 7.504039], [4.334704, 3.905781, 0.274384], [0.378825, 0.0788, 1.944606], [2.367175, 2.8248, 1.944606], [1.157296, 1.586219, 4.163596], [3.903296, 1.159781, 3.614827], [1.588704, 4.332219, 4.163596], [4.334704, 3.905781, 3.614827], [5.113175, -0.0788, 5.833817], [3.124825, 2.6672, 5.833817], [0.0, 0.0, 0.0], [2.746, 2.746, 0.0], [0.0, 0.0, 3.889212], [2.746, 2.746, 3.889212], [2.76363, -0.13795, 1.944606], [-0.01763, 2.60805, 1.944606], [2.72837, 0.13795, 5.833817], [0.01763, 2.88395, 5.833817]]}}], "superlattice": {"thicknesses_A": {"KTaO₃": 22.2, "NaNbO₃": 25.3}, "atoms_held": [1, 3, 6, 8, 11, 14, 17, 20, 23, 26, 29, 31, 34, 36, 39, 42, 45, 48, 51, 53, 56, 59, 63, 66, 70, 73, 76, 79, 82, 85, 89, 92, 95, 98, 102, 105, 108, 111, 115, 118], "structure_before_relaxing_A": {"symbols": ["O", "O", "O", "O", "O", "O", "O", "O", "O", "O", "O", "O", "O", "O", "O", "O", "O", "O", "O", "O", "O", "O", "O", "O", "O", "O", "O", "O", "O", "O", "O", "O", "O", "Ta", "Ta", "Ta", "Ta", "Ta", "Ta", "Ta", "Ta", "Ta", "Ta", "Ta", "K", "K", "K", "K", "K", "K", "K", "K", "K", "K", "K", "O", "O", "O", "O", "O", "O", "O", "O", "O", "O", "O", "O", "O", "O", "O", "O", "O", "O", "O", "O", "O", "O", "O", "O", "O", "O", "O", "O", "O", "O", "O", "O", "O", "O", "O", "O", "O", "O", "O", "Nb", "Nb", "Nb", "Nb", "Nb", "Nb", "Nb", "Nb", "Nb", "Nb", "Nb", "Nb", "Nb", "Na", "Na", "Na", "Na", "Na", "Na", "Na", "Na", "Na", "Na", "Na", "Na", "Na"], "cell": [[5.492, 0.0, 0.0], [0.0, 5.492, 0.0], [0.0, 0.0, 47.450361]], "positions": [[1.372718, 1.373282, 5.6e-05], [1.372718, 1.373282, 8.062051], [1.372718, 1.373282, 16.124046], [4.118718, 1.372718, 8.061939], [4.118718, 1.372718, 16.123934], [1.373282, 4.119282, 5.6e-05], [1.373282, 4.119282, 8.062051], [1.373282, 4.119282, 16.124046], [4.119282, 4.118718, 8.061939], [4.119282, 4.118718, 16.123934], [5.491936, 8e-06, 2.015499], [5.491936, 8e-06, 10.077494], [5.491936, 8e-06, 18.139489], [2.746064, 2.746008, 2.015499], [2.746064, 2.746008, 10.077494], [2.746064, 2.746008, 18.139489], [1.372718, 1.373282, 4.030942], [1.372718, 1.373282, 12.092937], [1.372718, 1.373282, 20.154932], [4.118718, 1.372718, 4.031053], [4.118718, 1.372718, 12.093048], [4.118718, 1.372718, 20.155043], [1.373282, 4.119282, 4.030942], [1.373282, 4.119282, 12.092937], [1.373282, 4.119282, 20.154932], [4.119282, 4.118718, 4.031053], [4.119282, 4.118718, 12.093048], [4.119282, 4.118718, 20.155043], [6.4e-05, 5.491992, 6.046496], [6.4e-05, 5.491992, 14.108491], [2.745936, 2.745992, 6.046496], [2.745936, 2.745992, 14.108491], [2.745936, 2.745992, 22.170486], [-0.0, -0.0, -0.0], [-0.0, -0.0, 8.061995], [-0.0, -0.0, 16.12399], [2.746, 2.746, 8.061995], [2.746, 2.746, 16.12399], [-0.0, -0.0, 4.030998], [-0.0, -0.0, 12.092993], [-0.0, -0.0, 20.154988], [2.746, 2.746, 4.030998], [2.746, 2.746, 12.092993], [2.746, 2.746, 20.154988], [2.746003, 5.491999, 2.015499], [2.746003, 5.491999, 10.077494], [2.746003, 5.491999, 18.139489], [5.491997, 2.745999, 2.015499], [5.491997, 2.745999, 10.077494], [5.491997, 2.745999, 18.139489], [2.745997, 1e-06, 6.046496], [2.745997, 1e-06, 14.108491], [3e-06, 2.746001, 6.046496], [3e-06, 2.746001, 14.108491], [3e-06, 2.746001, 22.170486], [1.157296, 1.586219, 23.840708], [1.157296, 1.586219, 31.619131], [1.157296, 1.586219, 39.397554], [3.903296, 1.159781, 24.389476], [3.903296, 1.159781, 32.167899], [3.903296, 1.159781, 39.946322], [3.903296, 1.159781, 0.274384], [1.588704, 4.332219, 23.840708], [1.588704, 4.332219, 31.619131], [1.588704, 4.332219, 39.397554], [4.334704, 3.905781, 24.389476], [4.334704, 3.905781, 32.167899], [4.334704, 3.905781, 39.946322], [4.334704, 3.905781, 0.274384], [0.378825, 0.0788, 26.059698], [0.378825, 0.0788, 33.838121], [0.378825, 0.0788, 41.616544], [2.367175, 2.8248, 26.059698], [2.367175, 2.8248, 33.838121], [2.367175, 2.8248, 41.616544], [1.157296, 1.586219, 28.278688], [1.157296, 1.586219, 36.057111], [1.157296, 1.586219, 43.835534], [3.903296, 1.159781, 27.729919], [3.903296, 1.159781, 35.508342], [3.903296, 1.159781, 43.286765], [1.588704, 4.332219, 28.278688], [1.588704, 4.332219, 36.057111], [1.588704, 4.332219, 43.835534], [4.334704, 3.905781, 27.729919], [4.334704, 3.905781, 35.508342], [4.334704, 3.905781, 43.286765], [5.113175, 5.4132, 22.170486], [5.113175, 5.4132, 29.948909], [5.113175, 5.4132, 37.727332], [5.113175, 5.4132, 45.505755], [3.124825, 2.6672, 29.948909], [3.124825, 2.6672, 37.727332], [3.124825, 2.6672, 45.505755], [-0.0, -0.0, 24.115092], [-0.0, -0.0, 31.893515], [-0.0, -0.0, 39.671938], [2.746, 2.746, 24.115092], [2.746, 2.746, 31.893515], [2.746, 2.746, 39.671938], [2.746, 2.746, -0.0], [-0.0, -0.0, 28.004304], [-0.0, -0.0, 35.782727], [-0.0, -0.0, 43.56115], [2.746, 2.746, 28.004304], [2.746, 2.746, 35.782727], [2.746, 2.746, 43.56115], [2.76363, 5.35405, 26.059698], [2.76363, 5.35405, 33.838121], [2.76363, 5.35405, 41.616544], [5.47437, 2.60805, 26.059698], [5.47437, 2.60805, 33.838121], [5.47437, 2.60805, 41.616544], [2.72837, 0.13795, 22.170486], [2.72837, 0.13795, 29.948909], [2.72837, 0.13795, 37.727332], [2.72837, 0.13795, 45.505755], [0.01763, 2.88395, 29.948909], [0.01763, 2.88395, 37.727332], [0.01763, 2.88395, 45.505755]]}, "structure_after_relaxing_A": {"symbols": ["O", "O", "O", "O", "O", "O", "O", "O", "O", "O", "O", "O", "O", "O", "O", "O", "O", "O", "O", "O", "O", "O", "O", "O", "O", "O", "O", "O", "O", "O", "O", "O", "O", "Ta", "Ta", "Ta", "Ta", "Ta", "Ta", "Ta", "Ta", "Ta", "Ta", "Ta", "K", "K", "K", "K", "K", "K", "K", "K", "K", "K", "K", "O", "O", "O", "O", "O", "O", "O", "O", "O", "O", "O", "O", "O", "O", "O", "O", "O", "O", "O", "O", "O", "O", "O", "O", "O", "O", "O", "O", "O", "O", "O", "O", "O", "O", "O", "O", "O", "O", "O", "Nb", "Nb", "Nb", "Nb", "Nb", "Nb", "Nb", "Nb", "Nb", "Nb", "Nb", "Nb", "Nb", "Na", "Na", "Na", "Na", "Na", "Na", "Na", "Na", "Na", "Na", "Na", "Na", "Na"], "cell": [[5.492, 0.0, 0.0], [0.0, 5.492, 0.0], [0.0, 0.0, 47.450361]], "positions": [[1.173206, 1.576146, -0.122529], [1.372718, 1.373282, 8.062051], [1.360891, 1.382902, 16.112414], [4.118718, 1.372718, 8.061939], [4.10771, 1.363524, 16.125886], [1.547927, 4.310617, -0.120371], [1.373282, 4.119282, 8.062051], [1.381208, 4.129206, 16.105626], [4.119282, 4.118718, 8.061939], [4.126413, 4.109609, 16.127318], [5.552346, 0.003889, 2.025867], [5.491936, 8e-06, 10.077494], [5.513591, -0.007403, 18.129712], [2.684193, 2.741401, 2.035366], [2.746064, 2.746008, 10.077494], [2.713634, 2.746558, 18.129036], [1.389171, 1.349481, 4.06952], [1.372718, 1.373282, 12.092937], [1.493204, 1.244999, 20.222512], [4.132771, 1.37775, 4.023882], [4.118718, 1.372718, 12.093048], [4.229124, 1.482769, 20.064316], [1.35789, 4.096709, 4.066525], [1.373282, 4.119282, 12.092937], [1.273364, 4.019522, 20.177523], [4.10824, 4.124153, 4.022224], [4.119282, 4.118718, 12.093048], [3.99943, 4.23116, 20.145683], [-0.009861, 5.48867, 6.052901], [6.4e-05, 5.491992, 14.108491], [2.756075, 2.743686, 6.054905], [2.745936, 2.745992, 14.108491], [2.833413, 2.699118, 22.132355], [0.015039, -0.015811, 0.012632], [0.0, 0.0, 8.061995], [0.000415, 0.000168, 16.116543], [2.746, 2.746, 8.061995], [2.742773, 2.746414, 16.117348], [0.005135, -0.007371, 4.043268], [0.0, 0.0, 12.092993], [-0.006543, 0.001064, 20.140508], [2.743359, 2.737683, 4.039436], [2.746, 2.746, 12.092993], [2.748998, 2.740057, 20.141557], [2.755911, 5.464672, 2.049317], [2.746003, 5.491999, 10.077494], [2.745453, 5.493023, 18.124516], [5.489807, 2.72726, 2.047687], [5.491997, 2.745999, 10.077494], [5.490122, 2.751962, 18.113071], [2.747306, -0.003849, 6.054028], [2.745997, 1e-06, 14.108491], [-0.000389, 2.742332, 6.053937], [3e-06, 2.746001, 14.108491], [-0.000165, 2.747436, 22.114409], [1.148855, 1.629763, 24.089998], [1.157296, 1.586219, 31.619131], [1.14242, 1.582007, 39.396737], [3.920349, 1.190722, 24.281936], [3.903296, 1.159781, 32.167899], [3.869299, 1.115239, 39.936248], [3.936643, 1.203599, 0.090691], [1.663091, 4.41283, 23.895604], [1.588704, 4.332219, 31.619131], [1.603824, 4.328351, 39.395719], [4.357643, 3.931322, 24.302507], [4.334704, 3.905781, 32.167899], [4.36875, 3.860863, 39.935684], [4.2757, 3.962451, 0.094924], [0.322116, -0.002331, 26.076967], [0.378825, 0.0788, 33.838121], [0.350739, 0.089112, 41.609088], [2.463727, 2.885405, 26.0734], [2.367175, 2.8248, 33.838121], [2.393277, 2.838393, 41.607608], [1.141803, 1.594044, 28.246245], [1.157296, 1.586219, 36.057111], [1.087981, 1.671711, 43.765971], [3.869869, 1.105698, 27.732918], [3.903296, 1.159781, 35.508342], [3.86558, 1.155044, 43.334139], [1.633104, 4.342634, 28.302983], [1.588704, 4.332219, 36.057111], [1.655693, 4.417383, 43.768206], [4.405707, 3.839645, 27.80209], [4.334704, 3.905781, 35.508342], [4.370074, 3.901625, 43.335075], [5.339863, 5.51857, 22.132586], [5.11714, 5.411113, 29.95562], [5.113175, 5.4132, 37.727332], [5.244172, 5.471383, 45.506408], [3.126704, 2.629614, 29.959001], [3.124825, 2.6672, 37.727332], [2.988383, 2.727449, 45.502125], [0.066737, -0.084513, 24.119023], [0.0, 0.0, 31.893515], [-0.027623, 0.107935, 39.663258], [2.740708, 2.667644, 24.130481], [2.746, 2.746, 31.893515], [2.772264, 2.854381, 39.661033], [2.769228, 2.719262, 0.009486], [-0.034583, 0.120281, 28.016901], [0.0, 0.0, 35.782727], [0.044037, -0.114645, 43.549164], [2.785337, 2.878103, 28.027039], [2.746, 2.746, 35.782727], [2.7038, 2.630231, 43.543917], [2.745142, 5.398102, 26.010593], [2.76363, 5.35405, 33.838121], [2.752338, 5.350323, 41.638895], [5.527033, 2.671599, 26.059527], [5.47437, 2.60805, 33.838121], [5.484986, 2.60648, 41.638919], [2.814616, -0.00666, 22.090848], [2.716623, 0.19793, 29.959624], [2.72837, 0.13795, 37.727332], [2.823174, -0.023238, 45.540566], [0.036228, 2.935788, 29.946091], [0.01763, 2.88395, 37.727332], [-0.05815, 2.738804, 45.539049]]}}, "run_times": ["r²SCAN relaxation of a strained layer in the DFT code, 4 runs (20 atoms): 20 to 47 s each on 16 vCPUs (AMD EPYC, Intel Xeon).", "r²SCAN bands and permittivity of a strained layer in the DFT code (20 atoms): 232 s on 16 vCPUs (AMD EPYC).", "r²SCAN, HSE06, dielectric-dependent hybrid and spin–orbit levels of a strained layer in the DFT code, 2 runs (20 atoms): 72 to 107 s each on 16 vCPUs (AMD EPYC).", "r²SCAN bands and permittivity of a strained layer in the DFT code (20 atoms): 62 s on 16 vCPUs (AMD EPYC).", "r²SCAN relaxation of the superlattice (120 atoms): 248 s on 16 vCPUs (AMD EPYC)."]}